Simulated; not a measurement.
{"material": "amorphous Hf₀.₈Zr₀.₂O₂ on monolayer MoTe₂", "family": "amorphous insulators on monolayer channels", "design": {"channel": "MoTe2", "host": "Hf", "guest": "Zr", "share": 0.2, "nitrogen": 0}, "what": "one cell of amorphous Hf₀.₈Zr₀.₂O₂", "formula": "Hf28Zr7O70", "method": "Quenched from the melt with the learned potential PET-MAD, which also gave the vibrations, and relaxed with its cell in r²SCAN (our DFT code). The gap with vibrations is from one snapshot, so its difference from the gap at rest is noisy. A gap is at Γ. It passes over one filled level for every 20 anions, and up to as many empty ones that are spread over fewer than ten atoms. The optical permittivity is from r²SCAN in VASP.", "check_against_measurements": {"summary": "This method failed its check, against 20 barriers for holes by photoemission on MoS₂ and WS₂ of one or more layers. A change of insulator was 1.31 eV off (root mean square), where 0.5 was allowed and predicting no change gives 1.28. The values were 1.0 eV off, and the worst, one each of TiO₂ and ZnO, 2.5 eV. Three changes of channel on silica were 0.95 eV off, against 0.57. Six conduction edges by internal photoemission were from 0.4 eV too low to 1.4 eV too high. These figures are from before hydrogen was tethered to the anions in the melt. The channel's gap, which the barrier for electrons subtracts, is unchecked, as are the density, the permittivity and the bonds.", "properties": {}}, "caveats": ["By our own rule, a cell is partly crystallised if its cations' strongest Bragg peak is over half a perfect crystal's. Glassy ones have 0.15 to 0.4 of it, and some lie between.", "The hybrid's gaps of these glasses can miss those of real films by about 2 eV either way. Silica's is 9.9 eV against a measured 8.9 (Afanas'ev and Stesmans, 2000)."], "quench_ps": 13.8, "partly_crystallised": false, "density_g_cm3": 8.29, "optical_permittivity_zz": 4.194, "gap_ev": {"r2scan": 4.498, "hse06": 5.601, "dielectric_dependent_pbe0": 6.257, "dielectric_dependent_pbe0_with_vibrations": 5.984}, "cations": {"Hf": {"anions_around": 6.536, "median_bond_angstrom": 2.111}, "Zr": {"anions_around": 6.571, "median_bond_angstrom": 2.094}}, "largest_force_left_ev_angstrom": 0.03, "structure_from_learned_potential": {"lattice_angstrom": [[11.04, 0.0, 0.0], [0.0, 11.04, 0.0], [0.0, 0.0, 11.04]], "sites_fractional": [["Hf", 0.9621, 0.822, 0.7766], ["O", 0.4869, 0.8871, 0.2857], ["Hf", 0.12, 0.5763, 0.8064], ["Zr", 0.1354, 0.4282, 0.1742], ["Hf", 0.6578, 0.6359, 0.8963], ["O", 0.2455, 0.198, 0.2922], ["O", 0.9573, 0.2312, 0.9123], ["Hf", 0.3873, 0.8854, 0.4406], ["Zr", 0.1706, 0.0514, 0.2161], ["O", 0.4147, 0.4885, 0.618], ["Hf", 0.6569, 0.952, 0.3615], ["O", 0.6848, 0.771, 0.2943], ["O", 0.9903, 0.6649, 0.6746], ["O", 0.7847, 0.2756, 0.2347], ["O", 0.9083, 0.7864, 0.1489], ["O", 0.3009, 0.8281, 0.6028], ["O", 0.1201, 0.2731, 0.0711], ["Hf", 0.1788, 0.7614, 0.242], ["O", 0.1856, 0.5909, 0.6224], ["O", 0.5538, 0.3479, 0.7697], ["O", 0.4238, 0.144, 0.755], ["Hf", 0.8103, 0.5918, 0.6553], ["O", 0.2664, 0.7056, 0.4073], ["Hf", 0.7373, 0.4668, 0.1906], ["Hf", 0.6854, 0.8583, 0.6438], ["O", 0.542, 0.0957, 0.9942], ["Zr", 0.5834, 0.9291, 0.9212], ["O", 0.3108, 0.6202, 0.8244], ["O", 0.3482, 0.6976, 0.1923], ["O", 0.1939, 0.1286, 0.8678], ["O", 0.7549, 0.5191, 0.808], ["O", 0.316, 0.4534, 0.1677], ["O", 0.0637, 0.0686, 0.4208], ["O", 0.6384, 0.6253, 0.6107], ["Hf", 0.5357, 0.7317, 0.1991], ["O", 0.2363, 0.3926, 0.7507], ["O", 0.1944, 0.4667, 0.3744], ["Hf", 0.5622, 0.5028, 0.5031], ["Hf", 0.9336, 0.248, 0.1053], ["O", 0.6203, 0.1437, 0.3362], ["O", 0.801, 0.4238, 0.5729], ["O", 0.142, 0.8766, 0.1055], ["Hf", 0.1753, 0.9536, 0.9419], ["Hf", 0.9365, 0.622, 0.0715], ["O", 0.7407, 0.0096, 0.5224], ["Hf", 0.4728, 0.4084, 0.0811], ["O", 0.5536, 0.5415, 0.1847], ["O", 0.4705, 0.2518, 0.1916], ["Hf", 0.2449, 0.4263, 0.5593], ["O", 0.2385, 0.921, 0.3226], ["O", 0.9183, 0.4344, 0.0949], ["O", 0.3656, 0.9279, 0.8905], ["O", 0.0956, 0.6105, 0.1706], ["Zr", 0.8494, 0.9568, 0.1247], ["Hf", 0.3511, 0.5552, 0.3211], ["O", 0.779, 0.747, 0.7767], ["O", 0.2734, 0.2547, 0.5063], ["O", 0.5747, 0.7761, 0.0278], ["O", 0.7645, 0.2127, 0.7447], ["O", 0.9939, 0.9633, 0.9046], ["Hf", 0.9296, 0.0291, 0.5476], ["O", 0.5421, 0.7806, 0.7888], ["O", 0.3646, 0.3269, 0.9475], ["O", 0.7638, 0.9356, 0.9485], ["Hf", 0.4105, 0.22, 0.3783], ["Hf", 0.733, 0.2715, 0.4197], ["O", 0.9907, 0.6779, 0.9087], ["O", 0.024, 0.3123, 0.2729], ["O", 0.582, 0.2732, 0.5287], ["O", 0.6779, 0.4368, 0.3662], ["O", 0.8904, 0.2138, 0.488], ["Hf", 0.8533, 0.0874, 0.8489], ["O", 0.068, 0.3546, 0.5615], ["Hf", 0.1003, 0.2417, 0.421], ["Hf", 0.1338, 0.7438, 0.5427], ["O", 0.677, 0.9922, 0.1736], ["Hf", 0.8603, 0.7475, 0.3463], ["O", 0.6224, 0.003, 0.7534], ["Hf", 0.5854, 0.1927, 0.6946], ["O", 0.9925, 0.0742, 0.1587], ["O", 0.1642, 0.81, 0.8172], ["O", 0.8561, 0.5842, 0.2667], ["Hf", 0.3525, 0.7866, 0.7719], ["O", 0.7976, 0.139, 0.0361], ["O", 0.4135, 0.0583, 0.4554], ["Zr", 0.1236, 0.3072, 0.887], ["O", 0.6459, 0.349, 0.0683], ["O", 0.8466, 0.9517, 0.7114], ["O", 0.4255, 0.4067, 0.4014], ["O", 0.5116, 0.5308, 0.9362], ["O", 0.4984, 0.6334, 0.3972], ["O", 0.1388, 0.4791, 0.9665], ["O", 0.0407, 0.8872, 0.6112], ["Hf", 0.9163, 0.3112, 0.6644], ["O", 0.0052, 0.4271, 0.7762], ["O", 0.9789, 0.1365, 0.6898], ["Hf", 0.6355, 0.174, 0.1446], ["O", 0.2757, 0.0596, 0.0705], ["O", 0.8455, 0.9369, 0.3249], ["O", 0.5591, 0.8655, 0.5114], ["Zr", 0.411, 0.4491, 0.7997], ["O", 0.0443, 0.7531, 0.3806], ["O", 0.7517, 0.6025, 0.0481], ["Zr", 0.3738, 0.1436, 0.9224], ["O", 0.8136, 0.7556, 0.5256]]}, "structure_after_r2scan": {"lattice_angstrom": [[11.194, -0.12, 0.082], [-0.12, 11.065, 0.103], [0.082, 0.103, 10.929]], "sites_fractional": [["Hf", 0.9624, 0.8234, 0.7754], ["O", 0.4892, 0.8826, 0.2883], ["Hf", 0.1177, 0.5801, 0.8098], ["Zr", 0.1409, 0.4306, 0.1647], ["Hf", 0.6623, 0.6361, 0.897], ["O", 0.2345, 0.2013, 0.2841], ["O", 0.9596, 0.2294, 0.9073], ["Hf", 0.387, 0.8882, 0.4416], ["Zr", 0.1592, 0.0456, 0.2245], ["O", 0.4084, 0.4858, 0.611], ["Hf", 0.6587, 0.9502, 0.3628], ["O", 0.6864, 0.7702, 0.2958], ["O", 0.989, 0.6682, 0.6735], ["O", 0.7861, 0.2768, 0.2319], ["O", 0.9053, 0.7889, 0.1476], ["O", 0.2989, 0.8275, 0.6037], ["O", 0.1176, 0.2743, 0.0685], ["Hf", 0.1841, 0.7558, 0.2436], ["O", 0.1796, 0.5878, 0.6235], ["O", 0.5536, 0.3583, 0.7655], ["O", 0.4313, 0.1423, 0.7635], ["Hf", 0.808, 0.5933, 0.6534], ["O", 0.2664, 0.6995, 0.4096], ["Hf", 0.7373, 0.4655, 0.189], ["Hf", 0.6836, 0.8644, 0.648], ["O", 0.5411, 0.0936, 0.9979], ["Zr", 0.5824, 0.9296, 0.9255], ["O", 0.3104, 0.6218, 0.8204], ["O", 0.3508, 0.695, 0.1934], ["O", 0.1973, 0.128, 0.8688], ["O", 0.7603, 0.5201, 0.8122], ["O", 0.32, 0.4535, 0.1656], ["O", 0.0613, 0.0722, 0.4113], ["O", 0.6356, 0.61, 0.6147], ["Hf", 0.539, 0.7282, 0.2043], ["O", 0.2419, 0.3842, 0.7506], ["O", 0.1974, 0.4607, 0.3737], ["Hf", 0.5613, 0.4939, 0.5021], ["Hf", 0.9323, 0.2514, 0.1021], ["O", 0.6281, 0.1395, 0.3373], ["O", 0.8152, 0.4289, 0.5741], ["O", 0.1375, 0.8756, 0.1122], ["Hf", 0.1727, 0.954, 0.9445], ["Hf", 0.9356, 0.6246, 0.0763], ["O", 0.7441, 0.0096, 0.5225], ["Hf", 0.4759, 0.4085, 0.0801], ["O", 0.557, 0.5396, 0.1828], ["O", 0.469, 0.2445, 0.188], ["Hf", 0.2381, 0.4235, 0.5648], ["O", 0.2368, 0.9165, 0.3278], ["O", 0.9139, 0.4368, 0.0878], ["O", 0.3619, 0.9276, 0.8973], ["O", 0.0965, 0.6105, 0.1678], ["Zr", 0.8477, 0.9579, 0.1233], ["Hf", 0.3527, 0.5506, 0.3225], ["O", 0.7756, 0.748, 0.7761], ["O", 0.2641, 0.2552, 0.5019], ["O", 0.5772, 0.7736, 0.0293], ["O", 0.7664, 0.217, 0.7493], ["O", 0.9938, 0.9625, 0.9035], ["Hf", 0.9298, 0.0302, 0.5454], ["O", 0.5396, 0.7892, 0.7871], ["O", 0.3697, 0.3263, 0.9476], ["O", 0.7625, 0.936, 0.9492], ["Hf", 0.3929, 0.2206, 0.3695], ["Hf", 0.7361, 0.2681, 0.4185], ["O", 0.9899, 0.6779, 0.9091], ["O", 0.0214, 0.3209, 0.2672], ["O", 0.5926, 0.2766, 0.5346], ["O", 0.6815, 0.4336, 0.3671], ["O", 0.893, 0.2149, 0.485], ["Hf", 0.8524, 0.0859, 0.847], ["O", 0.0657, 0.3543, 0.5621], ["Hf", 0.0932, 0.2492, 0.4157], ["Hf", 0.1325, 0.7433, 0.5429], ["O", 0.6768, 0.9902, 0.1735], ["Hf", 0.8605, 0.7484, 0.3459], ["O", 0.6311, 0.009, 0.7589], ["Hf", 0.5895, 0.2012, 0.7029], ["O", 0.9886, 0.0763, 0.1567], ["O", 0.1638, 0.8109, 0.8186], ["O", 0.8549, 0.5856, 0.2648], ["Hf", 0.3511, 0.7913, 0.7744], ["O", 0.7965, 0.1411, 0.035], ["O", 0.4095, 0.0611, 0.4492], ["Zr", 0.1268, 0.3031, 0.885], ["O", 0.6451, 0.3483, 0.0684], ["O", 0.8484, 0.9508, 0.7106], ["O", 0.4316, 0.3996, 0.3934], ["O", 0.5123, 0.5323, 0.9329], ["O", 0.5006, 0.6275, 0.3953], ["O", 0.1454, 0.4786, 0.9652], ["O", 0.041, 0.8893, 0.6078], ["Hf", 0.918, 0.3152, 0.6696], ["O", 0.013, 0.4274, 0.7783], ["O", 0.9756, 0.1376, 0.6873], ["Hf", 0.6358, 0.1722, 0.1452], ["O", 0.2675, 0.0607, 0.0756], ["O", 0.8458, 0.9361, 0.325], ["O", 0.5569, 0.8715, 0.5163], ["Zr", 0.4104, 0.4535, 0.7975], ["O", 0.0437, 0.7477, 0.3808], ["O", 0.7531, 0.6051, 0.0478], ["Zr", 0.3741, 0.1427, 0.932], ["O", 0.8081, 0.7563, 0.5258]]}, "run_times": ["r²SCAN and HSE06 on the channel in our DFT code, 2 runs (3 to 12 atoms): 17 to 235 s each on 16 vCPUs (AMD EPYC, Intel Xeon).", "melt, quench and vibrations of the glass with PET-MAD, 6 runs (105 atoms): 1,433 to 2,146 s each on 4 vCPUs (AMD EPYC).", "r²SCAN relaxation of the glass in our DFT code, 6 runs (105 atoms): 159 to 619 s each on 16 vCPUs (AMD EPYC, Intel Xeon).", "levels of the glass in our DFT code, once with HSE06 and twice with dielectric-dependent PBE0, 6 runs (105 atoms): 418 to 557 s each on 16 vCPUs (AMD EPYC).", "melt and quench of the film with PET-MAD, 16 runs (147 atoms): 833 to 2,819 s each on 4 vCPUs (AMD EPYC, Intel Xeon).", "relaxation of the sheet on the film with PET-MAD and D3, 16 runs (183 atoms): 457 to 833 s each on 4 vCPUs (AMD EPYC).", "r²SCAN+rVV10 relaxation of the stack in our DFT code, 16 runs (183 atoms): 135 to 378 s each on 16 vCPUs (AMD EPYC, Intel Xeon)."]}